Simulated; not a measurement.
{"property": "capture of carriers at a defect's level", "host": "α-quartz SiO₂", "formula": "SiO2", "space_group": "P3_221", "defect": "Sn on a site of Si next to an interstitial O", "symbol": "Sn_Si–O_i", "level": "(+1/0)", "method": "Every value is calculated by DFT, and not measured, in our plane-wave PAW DFT code. Each is under its method's name: the screened hybrid HSE06; DD-r²SCAN, which is r²SCAN with a share of 1/ε∞ = 0.417 of unscreened exact exchange; the middle-range hybrid HISS; or plain r²SCAN, whose gap is too narrow. The cell has 144 sites, on r²SCAN's lattice, with one mean-value k-point and smooth cutoffs centred on 510 eV (HSE06 and HISS) and 540 eV (DD-r²SCAN and r²SCAN). Each charge's start came from a search of many sites, shapes and spins in r²SCAN and HSE06, on an earlier build. HSE06 relaxed those starts. To find two states that a downhill path joins, one charge's structure is then given the other charge and relaxed. Each method relaxed both states at those spins, and followed each along the line through the minima, with closed shells kept unpolarised. Lower electronic states were searched for at both minima's structures, and not at the other points. The points take a looser SCF tolerance than the default, which moved a test's energy by under 0.2 meV. Where the carrier leaves its orbital on the defect, the difference of the two curves is extended as a straight line. Levels have Kumagai and Oba's correction (Phys. Rev. B 89, 195205), and count from that method's own band edges. The ions beyond the cell are added, as a second vibration that a point charge displaces, to the relaxation energies, Huang–Rhys factors, light, barriers and cross-sections. Cross-sections follow Alkauskas, Yan and Van de Walle (Phys. Rev. B 90, 075202), on each method's anharmonic curves. All take HSE06's electron–phonon coupling with the bands within 26 meV of the edge, uncorrected for the cell's charge, and a point charge's Sommerfeld factor at HSE06's harmonic mean mass. That analysis is by our own code. There is no spin–orbit coupling, dispersion term, vibrational entropy or narrowing of the gap by vibrations.", "lab_check": {"result": "This kind missed most of the marks that were set before it was compared with measurements. Only its levels passed. The figures are HSE06's, mostly for Si, Ge and GaN, and no gate oxide or silicon nitride was checked.", "levels": "Passed in HSE06 and DD-r²SCAN, and missed in the other two. 55 of 57 were found, and missed by 0.13 eV on average (10% of the gap), and by up to 0.67. DD-r²SCAN's missed by 0.13, HISS's by 0.18 and r²SCAN's by 0.28. Differences within a host missed by 0.14 eV, which is 90% of their mean size, though those over 0.2 eV had the right sign in 93% of pairs. The only three in oxides (Ga₂O₃ and ZnO) were all about 0.4 eV too shallow (34 to 71% of their depth). HSE06's gaps of GaN and AlN are 8% too narrow, and the other hybrids' 5 to 16% too wide. Oxides' gaps may be further off.", "relaxation_energies": "Missed. 20 were too large by 0.17 eV on average (53% of the measured mean), as an offset and not a factor, and the other hybrids' were larger still. In GaN about 0.07 eV of that comes from how the measured ones are defined. Changes within a host were good to 28%, and those over 0.1 eV had the right sign in 96% of pairs. Ten phonon energies were 37% too low, largely as they leave out the ions beyond the cell.", "light": "Missed. All 16 energies were too low, by 0.45 eV on average (17%; DD-r²SCAN's missed by 12% and HISS's by 11%) and by up to 1.3 in ZnO, though changes over 0.2 eV within a host all had the right sign. Ten widths in GaN were within 11% on average, but their order was unreliable.", "cross_sections": "Missed badly. 30 of 44 got a value. The 16 that release under three times their relaxation energy were off by a median factor of 10, and by up to 10⁵. The other 14 were off by a median factor of about 6,000, and by up to 10¹⁰ or more, nearly all too low, as were all 7 at attractive centres.", "barriers": "Missed. The cross-sections' own had a value for only 11, which missed by 0.02 eV on average, or as much as their size. Of the 16 classical barriers on the curves, 8 were under 0.1 eV, and the rest were 0.12 to 2.3 eV. So a high barrier or a small cross-section here doesn't show that the real capture is slow."}, "known_error": "A random sample, of 69 levels of 25 defects, was repeated in HSE06 in a cell about twice as large, at one k-point. In gaps over 2 eV the levels moved by 0.3% of the gap on average, the relaxation energies by 1.5% of their mean and the barriers by 5% of theirs. In narrower gaps those were 1.3%, 7% and 27%, the last mostly in a few cases. Cross-sections typically moved under twofold, but at worst by over 10⁵ (in Ge). By the later, fuller set of those repeats, about one in nine distances between the minima, and one in seven Huang–Rhys factors, moved by 10% or more. Searching 26 crossings in all coordinates changed their barriers by about 20% of their mean, and lowered 5 by over 0.1 eV. In a small cell, VASP's HSE06 repeated 172 sums of the two relaxation energies to 0.3% of their mean in the wider gaps, and to 0.5% in the narrower. In one more it ended in another electronic state, and was 55% higher. A barrier that rests on an extended curve is rough. Searching 61 defects again, with three times the random moves, found a lower state at 7 of their 183 stable charges (4%).", "definitions": "Q is the mass-weighted distance along the straight line from the higher charge's minimum (x = 0) to the lower's (x = 1). A charge's relaxation energy is its energy at the other's structure above its own minimum. Its phonon energy is from the cell's curvature along Q about that minimum, and its Huang–Rhys factor counts the phonons in its relaxation. A barrier on the curves is the least classical energy at which the two states meet, with the carrier at its band's edge. Tunnelling or a crossing off the line can make a real activation energy far lower, and a repulsive centre's field adds to it. Marcus's is (released − λ)²/4λ, for the mean relaxation energy λ, where the two are within twofold. A capture is inverted if it releases more than the final charge's relaxation energy. Light's energies are vertical ones, between the level and that band's edge. They're given where they lie in the gap and both charges keep the carrier on the defect, and don't show that it glows. A width is at half height, for a Gaussian. It takes one vibration along the line for all those in the cell, and so is narrower than they would give wherever soft and stiff ones both take part. A cross-section is for direct capture by many phonons alone, into one final structure, and is the coefficient over √(3kT/m), with the density-of-states mass. It leaves out capture through excited or hydrogen-like states, other vibrations, Auger capture and light, so a real one can be far larger. The carrier is taken to be in its band, though many oxides trap holes by themselves. A host's atom between the sites, with an empty site beside it, has sometimes just swung aside by about 1 Å, with its bonds whole. A small v is a vacancy.", "notes_with_values_in_HSE06_unless_they_name_another_method": ["Some of these results are doubtful; see the notes after them."], "band_gap_eV": {"HSE06": 7.82, "DD-r²SCAN": 10.58, "HISS": 8.97, "r²SCAN": 6.61}, "level_above_valence_band_eV": {"HSE06": 1.42, "DD-r²SCAN": 3.0, "HISS": 1.98, "r²SCAN": 0.53}, "distance_between_the_minima_u½Å": {"HSE06": 7.21, "DD-r²SCAN": 7.59, "HISS": 7.37, "r²SCAN": 7.21}, "longest_move_of_an_atom_Å": {"HSE06": 0.53, "DD-r²SCAN": 0.55, "HISS": 0.53, "r²SCAN": 0.55}, "part_of_each_relaxation_energy_from_ions_beyond_the_cell_eV": 0.33, "states": [{"charge": 1, "net_spin_μB": 1, "structure_in_HSE06": "One Sn lies 0.70 Å from a 4-fold site of Si, with 4 O at 1.88 to 2.14 Å. One O lies 0.71 Å from a 2-fold site of O, with 1 O at 1.30 Å and 1 Sn at 2.14 Å. Those two atoms are 2.14 Å apart.", "relaxation_is_a_rough_one_from_an_extended_curve_in": "HSE06 and r²SCAN", "relaxation_energy_eV": {"HSE06": 1.81, "DD-r²SCAN": 2.04, "HISS": 1.98, "r²SCAN": 1.67}, "phonon_energy_meV": {"HSE06": 19, "DD-r²SCAN": 19, "HISS": 19, "r²SCAN": 17}, "Huang_Rhys_factor": {"HSE06": 82.0, "DD-r²SCAN": 92.0, "HISS": 89.0, "r²SCAN": 81.0}}, {"charge": 0, "net_spin_μB": 0, "structure_in_HSE06": "One Sn lies on a 4-fold site of Si, with 5 O at 1.90 to 2.43 Å. One O lies 0.86 Å from a 2-fold site of O, with 1 O at 1.47 Å and 1 Sn at 1.95 Å. Those two atoms are 1.95 Å apart.", "relaxation_energy_eV": {"HSE06": 2.23, "DD-r²SCAN": 2.41, "HISS": 2.35, "r²SCAN": 2.1}, "phonon_energy_meV": {"HSE06": 19, "DD-r²SCAN": 19, "HISS": 19, "r²SCAN": 19}, "Huang_Rhys_factor": {"HSE06": 100.0, "DD-r²SCAN": 110.0, "HISS": 110.0, "r²SCAN": 97.0}}], "electron_capture": {"reaction": "Sn_Si–O_i(+1) + e⁻ → Sn_Si–O_i(0)", "centre": "attractive", "energy_released_eV": {"HSE06": 6.41, "DD-r²SCAN": 7.58, "HISS": 6.99, "r²SCAN": 6.08}, "barrier_on_the_curves_eV": {"HSE06": "over 2.5", "DD-r²SCAN": "over 2.5", "HISS": "over 2.5", "r²SCAN": "over 2.5"}, "Marcus's_barrier_eV": {"HSE06": 2.38, "DD-r²SCAN": "over 2.5", "HISS": "over 2.5", "r²SCAN": 2.33}, "emitted_light_eV": {"HSE06": 4.18, "DD-r²SCAN": 5.17, "HISS": 4.64, "r²SCAN": 3.98}, "its_width_at_0_K_eV": {"HSE06": 0.63, "DD-r²SCAN": 0.64, "HISS": 0.64, "r²SCAN": 0.62}, "absorbed_light_that_frees_the_carrier_eV": {"DD-r²SCAN": 9.62, "HISS": 8.97}, "doubts_on_the_cross_section": "An attractive centre often captures much faster through its hydrogen-like states.", "direct_multiphonon_cross_section_at_300_K_cm²": {"HSE06": "under 1e-24", "DD-r²SCAN": "under 1e-24", "HISS": "under 1e-24", "r²SCAN": "under 1e-24"}, "in_HSE06": {"coupling_eV_per_u½Å": 0.0074, "coupling_taken_at": "Sn_Si–O_i(+1)", "Sommerfeld_factor_at_300_K": 25.0}}, "hole_capture": {"reaction": "Sn_Si–O_i(0) + h⁺ → Sn_Si–O_i(+1)", "centre": "neutral", "energy_released_eV": {"HSE06": 1.42, "DD-r²SCAN": 3.0, "HISS": 1.98, "r²SCAN": 0.53}, "barrier_rests_on_an_extended_curve_in": "HSE06 and r²SCAN", "barrier_on_the_curves_eV": {"HSE06": 0.03, "HISS": 0.0}, "Marcus's_barrier_eV": {"HSE06": 0.04, "DD-r²SCAN": 0.07, "HISS": 0.0, "r²SCAN": 0.24}, "emitted_light_eV": {"DD-r²SCAN": 0.96}, "its_width_at_0_K_eV": {"DD-r²SCAN": 0.58}, "absorbed_light_that_frees_the_carrier_eV": {"HSE06": 3.64, "DD-r²SCAN": 5.41, "HISS": 4.33, "r²SCAN": 2.62}, "doubts_on_the_cross_section": "The coupling along the line is very weak, as it is where symmetry forbids it, so other vibrations, or a band just past the edge, may carry the capture.", "direct_multiphonon_cross_section_at_300_K_cm²": {"HSE06": 4.1e-16, "DD-r²SCAN": 1.6e-17, "HISS": 1.1e-15, "r²SCAN": 2.8e-19}, "its_range_among_the_hybrids_in_decades": 1.8, "in_HSE06": {"coupling_eV_per_u½Å": 0.0022, "coupling_taken_at": "Sn_Si–O_i(+1)", "Sommerfeld_factor_at_300_K": 1.0, "coefficient_at_300_K_cm³_per_s": 2.4e-09, "cross_section_cm²": {"150 K": 5.3e-16, "450 K": 3.5e-16}, "its_activation_energy_near_300_K_eV": -0.01}}, "agreement_between_methods": {"the_level_lies": {"in the gap's lower half": "HSE06, DD-r²SCAN, HISS and r²SCAN"}, "the_lower_barrier_on_the_curves_is": {"the hole's": "HSE06, DD-r²SCAN, HISS and r²SCAN"}, "the_electron's_capture_is": {"inverted": "HSE06, DD-r²SCAN, HISS and r²SCAN"}, "the_hole's_capture_is": {"not inverted": "HSE06 and r²SCAN", "inverted": "DD-r²SCAN and HISS"}, "range_of_λ_among_the_hybrids_as_percent_of_its_mean": 10}, "atoms_in_HSE06": {"orbital_that_takes_the_carrier": "By Löwdin's projections at x = 0.4 and one k-point, which can make like atoms differ, it has 52% on O1 (mostly p) and 39% on O2 (mostly p), and 0% on the half of the atoms that is furthest from the defect.", "bonds_and_near_distances_that_change_most_Å_from_+1_to_0": ["O6–Sn1 2.473 → 3.334", "O2–Sn1 2.727 → 2.429", "Sn1–O1 2.140 → 1.953", "O2–O1 1.302 → 1.472", "Si1–O2 1.753 → 1.652", "Si2–O6 1.672 → 1.620"], "columns": "atom | place at x = 0, in Å from the defect's middle | move to x = 1, in Å | moments at x = 0 and 1, in μB | Bader charges likewise", "nearest_atoms": ["Sn1 | -1.04 0.03 -0.24 | 0.43 0.01 0.31 | 0.01 0.00 | 2.58 2.61", "O1 | 1.04 -0.03 0.24 | 0.30 0.14 -0.12 | 0.52 0.00 | -0.30 -0.65", "O2 | 1.07 0.59 1.39 | 0.19 0.28 -0.01 | 0.41 0.00 | -0.51 -0.88", "O3 | -0.74 -1.43 -1.39 | -0.01 0.10 0.12 | 0.01 0.00 | -1.45 -1.48", "O4 | -1.60 -0.53 1.49 | 0.06 0.00 0.14 | 0.00 0.00 | -1.44 -1.47", "O5 | -0.95 1.92 -0.49 | -0.21 -0.12 0.06 | 0.00 0.00 | -1.42 -1.47", "O6 | -2.66 0.78 -1.96 | -0.29 0.13 -0.20 | 0.00 0.00 | -1.65 -1.68", "Si1 | 2.24 -0.21 2.41 | -0.08 0.05 -0.11 | 0.02 0.00 | 3.33 3.34", "O7 | 2.02 0.87 -2.23 | 0.03 0.03 -0.12 | 0.01 0.00 | -1.67 -1.68", "Si2 | -2.95 -0.17 -3.29 | -0.06 0.01 -0.07 | 0.00 0.00 | 3.34 3.35"]}, "curves_in_HSE06": {"columns": "x | Q in u½Å | the cell's energy in eV above its own minimum, of Sn_Si–O_i(+1) | of Sn_Si–O_i(0). Brackets mark a point that the curve leaves out, as one charge's electrons are changing their state there or before it, and a dash one that wasn't obtained.", "points": ["-0.79 | -5.70 | 2.693 | 7.370", "-0.64 | -4.62 | 1.477 | 5.674", "-0.47 | -3.38 | 0.661 | 4.273", "-0.28 | -2.01 | 0.198 | 3.126", "0.00 | 0.00 | 0.000 | 1.896", "0.20 | 1.44 | 0.076 | 1.231", "0.40 | 2.89 | 0.278 | 0.712", "0.60 | 4.33 | 0.584 | 0.328", "0.80 | 5.77 | 0.974 | 0.086", "1.00 | 7.21 | (1.390) | 0.000", "1.26 | 9.07 | (1.841) | 0.160", "1.49 | 10.78 | – | 0.618", "1.73 | 12.49 | – | 1.413", "1.98 | 14.25 | – | 2.609"]}, "host_crystal": {"primitive_cell_Å": ["4.9192 0.0000 0.0000", "-2.4596 4.2602 0.0000", "0.0000 0.0000 5.4160"], "supercell_matrix": [[-2, 1, 0], [-2, -3, 0], [2, 1, 2]], "nearest_image_Å": 13, "means_over_directions_in_r²SCAN": {"optical_permittivity": 2.4, "static_permittivity": 4.5, "mean_longitudinal_optical_phonon_meV": 124}, "masses_of_one_band_and_valley_in_HSE06": {"electron": {"density_of_states": 0.49, "harmonic_mean": 0.49}, "hole": {"density_of_states": 4.2, "harmonic_mean": 3.0}}}, "notes_on_the_results": {"notes_with_values_in_HSE06_unless_they_name_another_method": ["This Sn_Si–O_i(+1) lies 0.33 eV above the lowest that was found at that charge, and so is metastable. The level between the two charges' lowest states is at 1.74 eV from the valence band's edge.", "A level that involves a strongly relaxed state can depend on the cell. "]}, "run_times": ["HSE06 relaxation and search for lower electronic states in our DFT code, 4 runs (145 atoms): 20 to 30 s each on one H100.", "HSE06 in our DFT code: both charges' relaxations, the points of both curves, and the searches for lower electronic states (145 atoms): 130 s on one H100.", "HSE06 relaxation of the perfect supercell, and band edges in the primitive cell, in our DFT code (144 atoms): 15 s on one H200.", "HSE06 electron–phonon couplings with the band edges in our DFT code (145 atoms): 109 s on one H100.", "DD-r²SCAN in our DFT code: both charges' relaxations, the points of both curves, and the searches for lower electronic states (145 atoms): 217 s on one H100.", "DD-r²SCAN relaxation of the perfect supercell, and band edges in the primitive cell, in our DFT code (144 atoms): 14 s on one H200.", "HISS in our DFT code: both charges' relaxations, the points of both curves, and the searches for lower electronic states (145 atoms): 192 s on one H100.", "HISS relaxation of the perfect supercell, and band edges in the primitive cell, in our DFT code (144 atoms): 24 s on one H200.", "r²SCAN in our DFT code: both charges' relaxations, the points of both curves, and the searches for lower electronic states (145 atoms): 580 s on 32 vCPUs (Intel Xeon 6975P-C).", "r²SCAN relaxation of the perfect supercell, and band edges in the primitive cell, in our DFT code (144 atoms): 10 s on 32 vCPUs (AMD EPYC)."]}